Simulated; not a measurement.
{"formula": "MnSn2I6", "space_group": "P-31m", "property": "orbital make-up of the electronic states", "method": {"name": "r²SCAN+U+rVV10 (U = 1.7 eV on Mn), with Löwdin's projections of the states", "program": "our DFT code", "known_error": "In our tests on eleven compounds of Cr to Ni, VASP's U, which acts on other orbitals than our DFT code's, gave the d states 1 to 9 points more of the valence edge, in one made the lowest empty state another band's, and moved the d states' centre up by up to 0.4 eV and the anion's p down by up to 0.6 in the five where those were compared, while another choice of orbitals often changes a share by 10 to 60% of itself."}, "notes": ["Our DFT code projects the states on free atoms' orbitals, made orthogonal by Löwdin's method, and our own script averages over energy, so counts and shares are approximate.", "A shell's centre is the mean energy of the middle 80% of its filled states, over all its element's atoms, and its marks are the means around their 10% and 90% points. Its count includes its share of the bonds, so a formally empty shell has one too.", "Energies are from the valence-band top, and states are counted down to −12 eV, or −17 for Sn 5s, Sn 5p and I 5p. A shell may have gaps between its marks, so its centre is a mean and needn't be a level. Weight in a distant band can pull a mark far out, and the centre too.", "The U lowers the filled states of the shell that it acts on and raises the empty ones, so these figures depend on its size.", "The shares of the highest filled and the lowest empty state are means over any states that are degenerate with them. Those within 0.3 eV can differ, since a flatter band nearby can outweigh that state.", "The rest of the states lies in shells that aren't named, such as most elements' outer s, or in no orbital, as between the atoms. Most metals' empty p shells aren't projected on, so their neighbours' counts and shares take in part of that weight.", "These states are calculated without spin–orbit coupling, which would split I 5p and Sn 5p.", "The remaining notes are on the crystal's structure and ground state.", "In our tests on five chlorides and bromides, the gap in r²SCAN with a U was up to 1.5 eV too narrow.", "With spin–orbit coupling a gap in r²SCAN+U+rVV10 is usually too narrow, so it needn't be nearer the real one than the gap without.", "r²SCAN+U+rVV10 can choose the wrong magnetic order, or give one to a crystal that really has none."], "caution": "The crystal's structure or ground state is in some doubt; see the notes after the results.", "values": {"filled_shells": {"Mn 3d": {"electrons_per_atom": 5.2, "centre_eV": -4.41, "lower_mark_eV": -4.7, "upper_mark_eV": -2.4}, "Sn 5s": {"electrons_per_atom": 2.0, "centre_eV": -5.49, "lower_mark_eV": -7.8, "upper_mark_eV": -0.4}, "Sn 5p": {"electrons_per_atom": 1.7, "centre_eV": null, "lower_mark_eV": null, "upper_mark_eV": -2.0}, "I 5p": {"electrons_per_atom": 5.3, "centre_eV": -2.31, "lower_mark_eV": -4.2, "upper_mark_eV": -0.9}}, "shares_within_0.3_eV_of_the_valence_band_top_percent": {"I 5p": 73, "Sn 5s": 24, "Sn 5p": 1, "Mn 3d": 1, "the rest": 1}, "shares_within_0.3_eV_of_the_conduction_band_bottom_percent": {"Sn 5p": 66, "I 5p": 16, "Mn 3d": 2, "the rest": 17}, "shares_of_the_highest_filled_state_percent": {"I 5p": 76, "Sn 5s": 23}, "shares_of_the_lowest_empty_state_percent": {"Sn 5p": 75, "I 5p": 9, "the rest": 16}}, "structure": {"cell": {"a": 7.619, "c": 6.951}, "sites": [["Mn", "1a", 0, 0, 0], ["Sn", "2c", "1/3", "2/3", 0], ["I", "6k", 0.3101, 0, 0.2536]], "relaxed_in": "r²SCAN+U+rVV10 (U = 1.7 eV on Mn)", "starting_structure": "a calculated one from the Alexandria database"}, "ground_state": {"method": "r²SCAN+U+rVV10", "program": "our DFT code", "energy_above_hull_meV_per_atom": 10, "magnetic_order": "antiferromagnetic"}, "notes_on_the_results": {"notes": ["Part of Sn 5p lies far down, among the s bands, which pull its lower mark down to −11.9 eV, and can pull its centre too, which comes out at −3.91 eV, so neither is given as a value.", "The remaining notes are on the crystal's structure and ground state.", "The ground state's band edges weren't searched for again with spin–orbit coupling, so its gap with that may be too wide."]}, "run_times": {"this_property": ["Our DFT code, r²SCAN+U+rVV10 single point with density of states (18 atoms, 36 k-points, 324-point k-mesh for the density of states, spin-polarised): 2.9 min on 16 vCPUs (AMD EPYC)."]}}